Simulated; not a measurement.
{"formula": "(C4H8N10)Cl2·2H2O", "space_group": "P-1", "property": "phonon spectrum", "method": {"name": "harmonic phonons by finite displacements in r²SCAN+rVV10", "program": "The DFT code for the forces and phonopy 4.13 for the interpolation, with our own scripts for the force constants and sums", "known_error": "In our tests of r²SCAN on insulators without moments, the highest optical frequency at Γ, without any longitudinal shift, was typically 1.3% from the measured one (91 crystals) and the entropy at 298 K 1.2% (62), with nine in ten within about 6 and 4%, but one soft polar mode was 30% too low."}, "notes": ["The force constants are from frozen waves at 8 distinct wavevectors, on a superlattice that is at least 10 Å across.", "The LO–TO splitting is from Born charges and ε∞ found by perturbation theory with r²SCAN.", "The optical frequencies at Γ are without the shift of the longitudinal modes.", "The sums over the modes are given whether or not the crystal survives to each temperature, and leave out anharmonicity and thermal expansion.", "The low modes, which move whole molecules or free atoms against one another, weren't tested against measurement.", "An instability between the calculated wavevectors could be missed, as could a weak one to a uniform strain.", "The Debye temperature is that of a Debye spectrum with the same mean frequency, and can lie far from the usual one, which rests on the sound waves.", "Wavevectors q are in the reciprocal axes of the conventional cell.", "The remaining notes are on the crystal's structure and ground state.", "In a crystal of molecules, the gap in r²SCAN+rVV10 was typically 35 to 45% narrower than by G₀W₀ in our tests."], "caution": "Some of these results are doubtful; see the notes after them.", "structure": {"cell": {"a": 5.118, "b": 7.293, "c": 8.325, "alpha": 108.86, "beta": 97.51, "gamma": 93.68}, "sites": [["C", "2i", 0.0184, 0.3233, 0.1395], ["C", "2i", 0.3216, 0.5633, 0.3098], ["H", "2i", 0.0332, 0.9114, 0.3181], ["H", "2i", 0.2016, 0.3057, 0.9209], ["H", "2i", 0.2403, 0.8885, 0.0434], ["H", "2i", 0.2702, 0.1018, 0.6801], ["H", "2i", 0.3107, 0.8252, 0.8316], ["H", "2i", 0.4225, 0.677, 0.4249], ["O", "2i", 0.1252, 0.1818, 0.707], ["N", "2i", 0.0511, 0.5596, 0.5714], ["N", "2i", 0.0923, 0.448, 0.3051], ["N", "2i", 0.1877, 0.8092, 0.915], ["N", "2i", 0.2004, 0.3685, 0.0532], ["N", "2i", 0.3874, 0.5173, 0.1585], ["Cl", "2i", 0.3981, 0.0706, 0.3018]], "relaxed_in": "r²SCAN+rVV10", "starting_structure": "a measured one from the Crystallography Open Database"}, "values": {"has_imaginary_modes": null, "highest_frequency_cm-1": 3559, "optical_frequencies_at_gamma_cm-1": [67, 76, 93, 105, 107, 115, 120, 123, 132, 146, 152, 163, 167, 191, 201, 206, 211, 224, 227, 253, 268, 268, 301, 325, 402, 450, 482, 487, 533, 558, 572, 586, 609, 617, 633, 634, 638, 676, 691, 697, 704, 710, 718, 743, 798, 878, 882, 903, 958, 976, 988, 1002, 1034, 1053, 1084, 1096, 1212, 1223, 1267, 1273, 1325, 1330, 1435, 1442, 1477, 1481, 1545, 1580, 1589, 1613, 1636, 1637, 1641, 1710, 1735, 2906, 2909, 3167, 3169, 3191, 3213, 3299, 3327, 3497, 3499, 3511, 3512], "highest_longitudinal_frequency_at_gamma_cm-1": 3542, "frequencies_at_zone_boundary_cm-1": {"q = (1/2, 0, 1/2)": [26, 48, 67, 80, 87, 91, 92, 100, 105, 108, 114, 138, 147, 160, 163, 176, 183, 196, 207, 210, 228, 229, 253, 255, 292, 305, 327, 404, 452, 506, 506, 535, 556, 565, 579, 600, 632, 632, 644, 646, 667, 685, 696, 704, 704, 717, 744, 802, 879, 883, 903, 955, 980, 987, 1002, 1038, 1047, 1083, 1101, 1210, 1223, 1269, 1272, 1325, 1329, 1431, 1442, 1478, 1480, 1545, 1583, 1591, 1616, 1630, 1630, 1640, 1723, 1747, 2904, 2909, 3168, 3169, 3188, 3212, 3298, 3328, 3481, 3486, 3545, 3559], "q = (0, 0, 1/2)": [30, 36, 48, 51, 88, 104, 108, 114, 118, 124, 131, 134, 138, 154, 169, 173, 180, 200, 206, 211, 218, 229, 243, 253, 288, 314, 321, 403, 450, 482, 484, 539, 559, 579, 582, 606, 627, 630, 638, 655, 663, 694, 698, 704, 712, 712, 740, 804, 879, 883, 907, 954, 981, 982, 1002, 1041, 1046, 1081, 1097, 1222, 1224, 1268, 1275, 1327, 1331, 1439, 1443, 1482, 1484, 1546, 1583, 1587, 1617, 1634, 1636, 1641, 1726, 1726, 2899, 2949, 3176, 3179, 3203, 3206, 3298, 3354, 3498, 3499, 3511, 3512], "q = (1/2, 0, 0)": [46, 65, 76, 83, 90, 91, 93, 107, 114, 121, 124, 133, 139, 154, 167, 170, 180, 196, 205, 210, 229, 233, 241, 266, 271, 301, 332, 401, 452, 501, 504, 543, 562, 568, 586, 592, 624, 636, 639, 640, 675, 685, 697, 704, 704, 714, 744, 801, 879, 881, 903, 956, 980, 981, 1006, 1035, 1051, 1081, 1099, 1208, 1224, 1272, 1273, 1324, 1329, 1437, 1438, 1471, 1483, 1545, 1581, 1591, 1618, 1624, 1636, 1637, 1735, 1738, 2899, 2908, 3174, 3176, 3189, 3209, 3298, 3325, 3481, 3488, 3547, 3557], "q = (0, 1/2, 0)": [50, 61, 75, 75, 77, 93, 103, 107, 116, 123, 127, 129, 132, 146, 155, 165, 176, 196, 212, 213, 228, 231, 258, 265, 269, 307, 327, 402, 450, 484, 485, 536, 565, 575, 583, 612, 625, 635, 636, 646, 679, 686, 699, 706, 706, 721, 741, 799, 880, 883, 904, 956, 979, 982, 1003, 1032, 1055, 1083, 1096, 1213, 1225, 1268, 1274, 1327, 1330, 1432, 1444, 1476, 1484, 1546, 1582, 1587, 1617, 1634, 1639, 1641, 1733, 1734, 2908, 2916, 3175, 3178, 3207, 3215, 3299, 3327, 3497, 3508, 3511, 3513], "q = (0, 1/2, 1/2)": [50, 60, 66, 72, 82, 86, 88, 103, 112, 121, 126, 134, 145, 151, 158, 176, 197, 197, 210, 210, 226, 231, 241, 255, 286, 293, 320, 405, 451, 482, 485, 539, 563, 570, 585, 616, 626, 633, 641, 661, 663, 694, 695, 701, 710, 716, 743, 802, 878, 881, 904, 961, 985, 989, 1002, 1042, 1045, 1085, 1097, 1215, 1222, 1267, 1274, 1326, 1330, 1436, 1445, 1479, 1482, 1545, 1580, 1589, 1614, 1636, 1637, 1641, 1712, 1736, 2913, 2913, 3167, 3169, 3192, 3211, 3298, 3343, 3500, 3502, 3511, 3512], "q = (1/2, 1/2, 1/2)": [51, 59, 61, 71, 82, 93, 97, 110, 116, 119, 124, 131, 134, 148, 158, 171, 183, 200, 205, 210, 217, 237, 254, 260, 290, 310, 326, 400, 452, 504, 506, 537, 557, 564, 579, 601, 627, 639, 644, 651, 666, 684, 696, 698, 706, 718, 742, 801, 878, 882, 902, 954, 981, 988, 1003, 1038, 1050, 1082, 1097, 1209, 1224, 1271, 1273, 1325, 1329, 1432, 1439, 1478, 1481, 1546, 1585, 1591, 1616, 1626, 1630, 1640, 1730, 1741, 2903, 2907, 3175, 3175, 3187, 3205, 3298, 3326, 3481, 3485, 3545, 3556], "q = (1/2, 1/2, 0)": [53, 59, 63, 68, 79, 82, 97, 109, 114, 120, 129, 133, 146, 153, 163, 179, 184, 199, 210, 212, 225, 238, 241, 263, 273, 290, 332, 405, 452, 496, 508, 541, 562, 566, 589, 590, 630, 631, 640, 646, 678, 682, 694, 702, 702, 718, 746, 801, 879, 882, 902, 960, 980, 982, 1004, 1036, 1049, 1084, 1097, 1210, 1223, 1270, 1273, 1325, 1329, 1437, 1438, 1474, 1481, 1545, 1581, 1592, 1614, 1624, 1635, 1641, 1728, 1741, 2905, 2905, 3168, 3169, 3186, 3214, 3298, 3324, 3481, 3486, 3547, 3555]}, "dispersion_cm-1": {"(ζ, 0, 0)": {"ζ = 0": [0, 0, 0, 67, 76, 93, 105, 108, 115, 120, 123, 134, 150, 152, 163, 167, 192, 201, 206, 221, 224, 230, 253, 268, 268, 301, 325, 402, 450, 487, 492, 533, 559, 577, 586, 609, 618, 634, 634, 640, 678, 691, 697, 704, 710, 718, 743, 798, 878, 882, 903, 958, 976, 992, 1002, 1034, 1053, 1084, 1096, 1213, 1223, 1267, 1274, 1325, 1330, 1436, 1442, 1477, 1481, 1545, 1580, 1589, 1614, 1636, 1637, 1641, 1732, 1735, 2906, 2909, 3169, 3176, 3204, 3213, 3299, 3332, 3497, 3499, 3511, 3541], "ζ = 1/4*": [37, 50, 60, 76, 84, 97, 97, 110, 112, 115, 128, 134, 139, 150, 160, 170, 183, 200, 208, 213, 226, 233, 251, 267, 270, 301, 329, 402, 451, 495, 497, 536, 561, 572, 589, 596, 623, 635, 637, 641, 675, 689, 697, 703, 707, 716, 743, 800, 879, 882, 903, 957, 977, 987, 1004, 1034, 1053, 1083, 1096, 1210, 1224, 1269, 1274, 1325, 1330, 1436, 1440, 1474, 1482, 1545, 1581, 1590, 1615, 1629, 1638, 1639, 1732, 1738, 2902, 2909, 3171, 3176, 3196, 3212, 3298, 3328, 3486, 3491, 3532, 3550], "ζ = 1/2": [46, 65, 76, 83, 90, 91, 93, 107, 114, 121, 124, 133, 139, 154, 167, 170, 180, 196, 205, 210, 229, 233, 241, 266, 271, 301, 332, 401, 452, 501, 504, 543, 562, 568, 586, 592, 624, 636, 639, 640, 675, 685, 697, 704, 704, 714, 744, 801, 879, 881, 903, 956, 980, 981, 1006, 1035, 1051, 1081, 1099, 1208, 1224, 1272, 1273, 1324, 1329, 1437, 1438, 1471, 1483, 1545, 1581, 1591, 1618, 1624, 1636, 1637, 1735, 1738, 2899, 2908, 3174, 3176, 3189, 3209, 3298, 3325, 3481, 3488, 3547, 3557]}, "(0, ζ, 0)": {"ζ = 0": [0, 0, 0, 67, 76, 93, 105, 107, 115, 121, 123, 133, 151, 152, 167, 172, 196, 201, 206, 213, 224, 229, 253, 268, 268, 301, 325, 404, 450, 483, 487, 533, 566, 578, 586, 609, 624, 633, 634, 644, 676, 691, 697, 704, 710, 718, 743, 798, 879, 882, 903, 958, 976, 990, 1002, 1034, 1053, 1084, 1096, 1213, 1223, 1267, 1274, 1329, 1330, 1435, 1442, 1478, 1481, 1545, 1580, 1589, 1613, 1636, 1640, 1641, 1732, 1735, 2906, 2918, 3169, 3180, 3211, 3213, 3299, 3327, 3497, 3508, 3511, 3513], "ζ = 1/4*": [31, 35, 52, 74, 80, 93, 100, 106, 115, 120, 125, 132, 142, 151, 163, 168, 184, 200, 209, 213, 226, 230, 255, 266, 269, 304, 326, 403, 450, 484, 486, 534, 566, 577, 584, 611, 625, 633, 636, 644, 677, 689, 698, 704, 709, 720, 742, 798, 879, 882, 903, 957, 977, 987, 1003, 1033, 1054, 1084, 1096, 1213, 1224, 1267, 1274, 1328, 1330, 1433, 1444, 1477, 1483, 1546, 1581, 1588, 1615, 1635, 1639, 1641, 1732, 1735, 2907, 2917, 3171, 3180, 3209, 3214, 3299, 3327, 3497, 3508, 3511, 3513], "ζ = 1/2": [50, 61, 75, 75, 77, 93, 103, 107, 116, 123, 127, 129, 132, 146, 155, 165, 176, 196, 212, 213, 228, 231, 258, 265, 269, 307, 327, 402, 450, 484, 485, 536, 565, 575, 583, 612, 625, 635, 636, 646, 679, 686, 699, 706, 706, 721, 741, 799, 880, 883, 904, 956, 979, 982, 1003, 1032, 1055, 1083, 1096, 1213, 1225, 1268, 1274, 1327, 1330, 1432, 1444, 1476, 1484, 1546, 1582, 1587, 1617, 1634, 1639, 1641, 1733, 1734, 2908, 2916, 3175, 3178, 3207, 3215, 3299, 3327, 3497, 3508, 3511, 3513]}, "(0, 0, ζ)": {"ζ = 0": [0, 0, 0, 67, 76, 94, 105, 108, 115, 120, 123, 134, 147, 152, 165, 167, 199, 201, 206, 211, 224, 240, 253, 268, 268, 301, 325, 409, 450, 482, 487, 533, 558, 581, 586, 609, 621, 634, 634, 641, 677, 691, 697, 704, 711, 718, 743, 800, 878, 882, 903, 966, 976, 988, 1002, 1034, 1053, 1084, 1096, 1221, 1223, 1267, 1274, 1330, 1334, 1435, 1442, 1481, 1482, 1545, 1583, 1589, 1614, 1636, 1637, 1641, 1719, 1735, 2906, 2948, 3169, 3182, 3206, 3213, 3299, 3350, 3497, 3499, 3511, 3512], "ζ = 1/4*": [14, 30, 53, 55, 65, 102, 106, 111, 117, 121, 124, 138, 145, 152, 164, 169, 185, 207, 209, 212, 217, 231, 255, 257, 281, 306, 323, 406, 450, 481, 486, 538, 558, 576, 587, 606, 623, 634, 636, 647, 673, 691, 696, 703, 711, 718, 742, 802, 879, 883, 905, 960, 980, 984, 1003, 1037, 1050, 1082, 1097, 1222, 1224, 1267, 1275, 1329, 1332, 1437, 1443, 1481, 1483, 1545, 1583, 1588, 1615, 1635, 1637, 1641, 1721, 1732, 2902, 2948, 3171, 3181, 3205, 3210, 3298, 3352, 3497, 3499, 3511, 3512], "ζ = 1/2": [30, 36, 48, 51, 88, 104, 108, 114, 118, 124, 131, 134, 138, 154, 169, 173, 180, 200, 206, 211, 218, 229, 243, 253, 288, 314, 321, 403, 450, 482, 484, 539, 559, 579, 582, 606, 627, 630, 638, 655, 663, 694, 698, 704, 712, 712, 740, 804, 879, 883, 907, 954, 981, 982, 1002, 1041, 1046, 1081, 1097, 1222, 1224, 1268, 1275, 1327, 1331, 1439, 1443, 1482, 1484, 1546, 1583, 1587, 1617, 1634, 1636, 1641, 1726, 1726, 2899, 2949, 3176, 3179, 3203, 3206, 3298, 3354, 3498, 3499, 3511, 3512]}}, "density_of_states": {"bin_width_cm-1": 200, "percent_of_modes": [19, 11, 9, 13, 8, 6, 7, 8, 7, 0, 0, 0, 0, 0, 2, 3, 3, 4]}, "mean_frequency_cm-1": 1063, "mean_frequency_by_element_cm-1": {"C": 938, "H": 1651, "O": 353, "N": 734, "Cl": 134}, "debye_temperature_of_the_mean_frequency_K": 2039, "widest_gap_cm-1": 1151, "branch_groups": [{"branches": 26, "range_cm-1": [0, 314], "kinetic_energy_percent": {"N": 40, "Cl": 23, "O": 21, "C": 10}}, {"branches": 1, "range_cm-1": [320, 332], "kinetic_energy_percent": {"N": 85, "C": 12}}, {"branches": 1, "range_cm-1": [400, 409], "kinetic_energy_percent": {"N": 76, "H": 20}}, {"branches": 1, "range_cm-1": [450, 452], "kinetic_energy_percent": {"N": 83, "C": 15}}, {"branches": 2, "range_cm-1": [481, 508], "kinetic_energy_percent": {"H": 94}}, {"branches": 1, "range_cm-1": [533, 543], "kinetic_energy_percent": {"N": 41, "H": 34, "C": 25}}, {"branches": 14, "range_cm-1": [556, 721], "kinetic_energy_percent": {"H": 56, "N": 25, "C": 17}}, {"branches": 1, "range_cm-1": [740, 746], "kinetic_energy_percent": {"N": 71, "C": 20}}, {"branches": 1, "range_cm-1": [798, 804], "kinetic_energy_percent": {"N": 81, "C": 13}}, {"branches": 2, "range_cm-1": [878, 883], "kinetic_energy_percent": {"H": 80, "C": 18}}, {"branches": 1, "range_cm-1": [902, 907], "kinetic_energy_percent": {"N": 82, "C": 15}}, {"branches": 1, "range_cm-1": [954, 969], "kinetic_energy_percent": {"N": 41, "C": 30, "H": 29}}, {"branches": 3, "range_cm-1": [976, 1006], "kinetic_energy_percent": {"H": 70, "N": 20}}, {"branches": 2, "range_cm-1": [1032, 1055], "kinetic_energy_percent": {"N": 69, "H": 21}}, {"branches": 1, "range_cm-1": [1081, 1085], "kinetic_energy_percent": {"H": 58, "N": 41}}, {"branches": 1, "range_cm-1": [1096, 1101], "kinetic_energy_percent": {"H": 60, "N": 38}}, {"branches": 2, "range_cm-1": [1208, 1225], "kinetic_energy_percent": {"N": 62, "H": 25, "C": 13}}, {"branches": 2, "range_cm-1": [1267, 1275], "kinetic_energy_percent": {"H": 44, "N": 38, "C": 17}}, {"branches": 2, "range_cm-1": [1324, 1334], "kinetic_energy_percent": {"N": 74, "C": 15, "H": 12}}, {"branches": 2, "range_cm-1": [1431, 1445], "kinetic_energy_percent": {"H": 68, "N": 22}}, {"branches": 2, "range_cm-1": [1471, 1484], "kinetic_energy_percent": {"C": 46, "N": 43, "H": 10}}, {"branches": 1, "range_cm-1": [1545, 1546], "kinetic_energy_percent": {"N": 93}}, {"branches": 2, "range_cm-1": [1580, 1592], "kinetic_energy_percent": {"C": 48, "N": 30, "H": 22}}, {"branches": 4, "range_cm-1": [1613, 1641], "kinetic_energy_percent": {"H": 88}}, {"branches": 2, "range_cm-1": [1710, 1747], "kinetic_energy_percent": {"C": 62, "N": 30}}, {"branches": 2, "range_cm-1": [2898, 2950], "kinetic_energy_percent": {"H": 90}}, {"branches": 4, "range_cm-1": [3167, 3234], "kinetic_energy_percent": {"H": 93}}, {"branches": 1, "range_cm-1": [3298, 3299], "kinetic_energy_percent": {"H": 90}}, {"branches": 1, "range_cm-1": [3324, 3356], "kinetic_energy_percent": {"H": 90}}, {"branches": 4, "range_cm-1": [3481, 3559], "kinetic_energy_percent": {"H": 94}}], "zero_point_energy_meV_per_atom": 197.6, "vibrational_free_energy_meV_per_atom": {"50 K": 197, "100 K": 196, "200 K": 190, "298 K": 179, "600 K": 126, "1000 K": 16}, "vibrational_entropy_J_per_K_mol_atoms": {"50 K": 1.4, "100 K": 3.9, "200 K": 8.3, "298 K": 12.1, "600 K": 21.6, "1000 K": 30.8}, "isochoric_heat_capacity_J_per_K_mol_atoms": {"50 K": 2.4, "100 K": 4.9, "200 K": 8.2, "298 K": 10.8, "600 K": 16.3, "1000 K": 19.8}, "isochoric_specific_heat_at_298_K_J_per_g_K": 1.07, "mean_on_site_force_constant_N_per_m": {"C": 901, "H": 240, "O": 546, "N": 736, "Cl": 46}, "rms_displacement_along_one_axis_at_298_K_Å": null, "rms_displacement_along_one_axis_at_0_K_Å": null, "rms_displacement_by_axis_at_298_K_Å": null}, "ground_state": {"method": "r²SCAN+rVV10", "program": "dft", "energy_above_hull_meV_per_atom": 252, "magnetic_order": "none"}, "notes_on_the_results": {"notes": ["No mode is imaginary at the wavevectors that were calculated. Between them the interpolation dips to 33i cm⁻¹ in a few modes, which is probably its own error. Calculated directly at q = (1/5, −2/5, 1/5), where it gave 33i, the lowest mode is 21 cm⁻¹. The interpolation dips at q = (−1/8, 1/8, 1/8) too, where there is no direct result.", "The zone's boundary is listed only where a wave doubles the cell. The softest mode there has 51% of its kinetic energy on N, 18% on C, 17% on Cl and 10% on O.", "The displacements are unsettled and may be far off, and the sums at 50 to 200 K are less sure than the rest, since they rest on the longest waves, which the interpolation makes too soft.", "A mode at Γ or on the zone's boundary is too soft, beside the calculation's noise, to be sure of its frequency or that it's real.", "The dispersion's lines are in the reciprocal axes of the conventional cell, and run from Γ up to the wave that doubles the primitive cell. A point with * is interpolated, which is least sure for the lowest branches, and can make a real mode imaginary. At ζ = 0 the longitudinal modes have their shift for that direction. Here the interpolation may well make the lowest modes too soft."]}, "run_times": {"this_property": ["r²SCAN+rVV10 single point, 461 runs: from 9 s (30 atoms, 96 k-points) to 95 s (150 atoms, 18 k-points) on 16 vCPUs, summing to 4.4 h.", "r²SCAN DFPT permittivity and Born charges with their ground state (30 atoms, 60 k-points, further k-points of its own for the field's response): 19 s on 16 vCPUs (Intel Xeon).", "phonopy, phonon spectrum and thermal properties from given force constants (30 atoms): 20 s on 4 vCPUs (AMD EPYC).", "phonopy, phonon density of states from given force constants (30 atoms): 7 s on 4 vCPUs (AMD EPYC).", "phonopy, phonon dispersion from given force constants (30 atoms): 2 s on 4 vCPUs (AMD EPYC).", "Together these used 71 vCPU-hours."]}}